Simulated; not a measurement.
{"formula": "SrHf(BO3)2", "space_group": "R-3", "property": "band gap", "method": {"name": "HSE06, without phonons or spin–orbit coupling, but for the values that name the coupling", "program": "dft"}, "notes": ["The change that spin–orbit coupling makes to the gap is from HSE06 made self-consistent with it.", "Coordinates of k are in the reciprocal axes of the conventional cell."], "values": {"band_gap_eV": 7.09, "gap_type": "indirect", "valence_top_at": "zone-boundary point k = (0, 0.5, 1)", "conduction_bottom_at": "zone-boundary point k = (0, 0, 1.5)", "least_direct_gap_eV": 7.17, "least_direct_gap_at": "zone-boundary point k = (0, 0.5, 1)", "band_gap_with_spin_orbit_eV": 7.07, "least_direct_gap_with_spin_orbit_eV": 7.15}, "structure": {"cell": {"a": 5.033, "c": 16.597}, "sites": [["Sr", "3a", 0, 0, 0], ["Hf", "3b", 0, 0, 0.5], ["B", "6c", 0, 0, 0.2395], ["O", "18f", 0.0361, 0.4272, 0.9075]], "relaxed_in": "r²SCAN", "starting_structure": "a calculated one, made by putting other elements into a structure from the Materials Project or the Crystallography Open Database and relaxing it with the learned potential PET-OMat"}, "ground_state": {"method": "r²SCAN", "program": "dft", "energy_above_hull_meV_per_atom": 0, "band_gap_eV": 5.87, "band_gap_with_spin_orbit_eV": 5.84, "magnetic_order": "none"}, "notes_on_the_results": {"on_the_method": {"known_error": "In our tests on 19 crystals other than halides to which it gave over 6 eV, HSE06 missed the measured gap, mostly an edge of absorption, by 0.65 eV on average, and was usually too narrow."}}, "run_times": {"this_property": ["HSE06 single point with band energies (10 atoms, 50 k-points, bands at 2 k-points): 10 s on 16 vCPUs (AMD EPYC).", "HSE06 single point (10 atoms, 32 k-points): 4 s on 16 vCPUs (AMD EPYC).", "HSE06+SOC single point (10 atoms, 32 k-points): 19 s on 16 vCPUs (AMD EPYC).", "Together these used 8.8 vCPU-minutes."]}}